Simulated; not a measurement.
{"molecule": "GeH3(vinyl)", "what": "How vinylgermane ionises, takes up an electron and breaks into ions, in the gas", "formula": "C2H6Ge", "ligands": {"vinyl": "vinyl"}, "about": "Each species is calculated as one molecule in vacuum, in its lowest form found. Molecules are chosen to fill series, and some have never been made.", "series": ["The ions of MH3(vinyl), in the gas", "The ions of GeH3X, in the gas", "The ions of GeHₙ(vinyl), in the gas", "The ions of GeH₄₋ₙ(vinyl)ₙ, in the gas", "Ions by the loss of H from MH3(vinyl), in the gas", "Ions by the loss of H from GeH3X, in the gas", "Ions by the loss of H from GeHₙ(vinyl), in the gas", "Ions by the loss of vinyl from MH3(vinyl), in the gas", "Ions by the loss of X from GeH3X, in the gas", "Ions by the loss of vinyl from GeHₙ(vinyl), in the gas"], "method": {"program": "PySCF 2.15.1, with density fitting. Our own code converges most of its orbitals, by direct minimisation, moves the atoms, and does some of its sums in a faster order.", "structures": "Relaxed in ωB97X-D3(BJ) and def2-TZVP (def2-SVP on C and H past 12 atoms), with core potentials beyond Kr, and with diffuse s and p functions for an anion. Differences of its forces gave the harmonic vibrations. Hirshfeld's charges and spins rest on spherical, spin-restricted Hartree–Fock atoms in their ground configurations, with fractional fillings.", "search": "A neutral's shapes, conformers and spins were searched with the learned potential OrbMol-v2, and then with DFT. Each ion was relaxed in its likely spins, first in def2-SVP, from the neutral's structure, from forms that the potential proposed and, with up to 8 atoms, from stretched and bent ones. It's the lowest form that any start reached, even if its bonds changed. Other isomers weren't searched for, and may lie lower.", "energies": "Differences of single points on those structures, with all electrons and scalar relativity (X2C), in x2c-TZVPPall with diffuse s, p and d functions (on H, x2c-TZVPall with a diffuse s). Each electronic state is the lowest found in ωB97X-D3(BJ), and the other methods start from it. Open shells are unrestricted, and so is a singlet where that was found to lower it. The main method is ωB97M-V, whose VV10 term is added after convergence, and B2GP-PLYP is a double hybrid. Each species has the spin that is lowest in ωB97M-V, unless all three other functionals put another lower. PBE0, and r²SCAN more so, tend to spread a hole or an extra electron too widely, which makes such ions too stable. An anion counts only if it holds its electron, in ωB97M-V and at its own structure, since the energy of one that doesn't depends on the basis.", "CCSD(T)": "On BHandHLYP's determinant of the same state, in x2c-QZVPPall with diffuse s to f functions (on H, x2c-TZVPPall with diffuse s and p). The empty orbitals are cut to the natural ones with fillings over about 10⁻⁴, and MP2 adds the rest. The valence is correlated, with the outer core of groups 1 to 12 and the filled d shell of groups 13 and 14. It isn't extrapolated to a complete basis.", "shared_terms": "Every method's value includes the same spin–orbit shift, from two-component X2C with Boettger's screening, in a split-valence basis, with 30% exact and 70% non-collinear Slater exchange, whose spin part is scaled where a transition metal's spin would otherwise change. In tests that scaling itself lowered a state by up to 0.14 eV (2% of an ionisation energy), and which states had it isn't recorded. The shift can also miss much of a degenerate level's lowering, which matters most in small radicals of heavy metals. Adiabatic values and thresholds are for 0 K, with the same unscaled zero-point energies. Vertical ones have none. An affinity is positive where the anion lies below the neutral.", "neutrals_whose_search_was_refined_in_PBE0-D3(BJ)_in_dft": ["GeH3(vinyl)", "GeH3", "C2H3"]}, "checks_against_measurements": ["On 58 measured vertical ionisation energies of main-group molecules (all closed-shell, and mostly halides, hydrides and organics), ωB97M-V is off by a mean of 0.14 eV (1.3%), which passes the limit of 3% that was set beforehand, as do its trends. It had no case like this one, so this counts as unchecked.", "On 34 measured adiabatic ionisation energies of main-group molecules (mostly small hydrides, halides and alkyls, and none of Ga, In, Sn or Zn), ωB97M-V is off by a mean of 0.16 eV (1.6%), which passes the limit of 3% that was set beforehand, as do its trends. It had no case like this one, so this counts as unchecked.", "On 16 measured thresholds of dissociative ionisation (of halomethanes, three hydrides and three carbonyls), ωB97M-V is off by a mean of 0.25 eV (2.1%), which passes the limit of 3% that was set beforehand, as do its trends. It had no case like this one, so this counts as unchecked.", "Vertical affinities and the other thresholds have no check of their own."], "check_of_the_search": "120 of these molecules, of up to 25 atoms, were drawn at random and calculated again from other starts, with twice the search. Of 63 main-group ones, 59 kept their ionisation energies and adiabatic affinity within 0.05 eV (about 0.5% of an ionisation energy), and in 1 a value changed by over 0.2 eV or only one search found the ion. Of 57 with a transition metal, 54 kept their ionisation energies and adiabatic affinity within 0.05 eV (about 0.5% of an ionisation energy), and in none a value changed by over 0.2 eV or only one search found the ion.", "check_in_a_second_code": "Psi4 1.11 repeated ωB97M-V's single points for 56 small molecules drawn at random, from its own first guess and with no search for the electronic state. Of 99 adiabatic ionisation energies and affinities, 88 agree within 0.02 eV (about 0.2% of an ionisation energy, or 1% of an affinity), and 9 differ by over 0.1 eV. In 8 of those Psi4's total energies are the higher, as they would be if it stopped in a higher state. The median difference is 0.3 meV. ", "ionisation": {"vertical_ionisation_energy": {"eV": {"ωB97M-V": 10.16, "PBE0-D3(BJ)": 10.03, "r²SCAN-D4": 9.93, "B2GP-PLYP-D3(BJ)": 10.22, "CCSD(T)": 10.39}, "agreement": "They agree on its sign, and span 0.46 eV (5% of ωB97M-V's).", "of_which_eV": {"spin–orbit": 0.0}}, "adiabatic_ionisation_energy": {"eV": {"ωB97M-V": 9.55, "PBE0-D3(BJ)": 9.46, "r²SCAN-D4": 9.38, "B2GP-PLYP-D3(BJ)": 9.61, "CCSD(T)": 9.77}, "agreement": "They agree on its sign, and span 0.39 eV (4% of ωB97M-V's).", "of_which_eV": {"zero-point": -0.08, "spin–orbit": 0.0}}, "the_ion's_relaxation_from_the_neutral's_structure_in_ωB97M-V_eV": -0.54, "the_orbital_that_is_emptied_in_ωB97M-V": {"percent_on": {"C 2p": 85, "H 1s": 10}, "rms_radius_Å": 1.6, "without_that_electron_it_is_a": "doublet"}}, "attachment": {"notes": ["At the neutral's structure, GeH3(vinyl)⁻ isn't bound in these calculations, so no vertical affinity is given.", "No form of GeH3(vinyl)⁻ was found that holds its electron and lies less than 1 eV above GeH3(vinyl), in ωB97X-D3(BJ) and without zero-point energy."]}, "breaking": {"a_threshold_is": "The least energy that an electron has to bring, for two parts at rest in their lowest forms. An ion can appear later than that, since no barrier or rate of breaking is calculated, and attachment happens only at the molecule's resonances, which aren't calculated either. A negative threshold means that the step gives out energy. To break a bond into neutrals or an ion pair, an electron usually has to excite the molecule first, which can take several eV more than the energy given. Only the breaks that are listed were calculated, and another, such as one within a ligand or the loss of H2 or HX, may need less.", "breaks": [{"parts": [{"species": "GeH2(vinyl)", "name": "dihydrido(vinyl)germanium", "spins": {"GeH2(vinyl)": "doublet", "GeH2(vinyl)⁺": "singlet", "GeH2(vinyl)⁻": "singlet"}, "in_ωB97M-V_eV": {"adiabatic ionisation energy": 7.08, "adiabatic electron affinity": 1.58}}, {"species": "H", "name": "hydrogen atom", "spins": {"H": "doublet", "H⁺": "singlet", "H⁻": "singlet"}, "in_ωB97M-V_eV": {"adiabatic ionisation energy": 13.45, "adiabatic electron affinity": 0.76}}], "thresholds": [{"bond dissociation energy at 0 K": "GeH3(vinyl) → GeH2(vinyl) + H", "eV": {"ωB97M-V": 3.49, "PBE0-D3(BJ)": 3.37, "r²SCAN-D4": 3.36, "B2GP-PLYP-D3(BJ)": 3.46, "CCSD(T)": 3.54}, "agreement": "They agree on its sign, and span 0.18 eV (5% of ωB97M-V's).", "of_which_eV": {"zero-point": -0.26, "spin–orbit": 0.0}}, {"dissociative ionisation": "e⁻ + GeH3(vinyl) → GeH2(vinyl)⁺ + H + 2 e⁻", "eV": {"ωB97M-V": 10.57, "PBE0-D3(BJ)": 10.52, "r²SCAN-D4": 10.63, "B2GP-PLYP-D3(BJ)": 10.51, "CCSD(T)": 10.71}, "agreement": "They agree on its sign, and span 0.20 eV (2% of ωB97M-V's).", "of_which_eV": {"zero-point": -0.22, "spin–orbit": 0.0}, "dissociation_energy_of_GeH3(vinyl)⁺_into_these_in_ωB97M-V_eV": 1.02}, {"dissociative ionisation": "e⁻ + GeH3(vinyl) → GeH2(vinyl) + H⁺ + 2 e⁻", "eV": {"ωB97M-V": 16.94, "PBE0-D3(BJ)": 17.0, "r²SCAN-D4": 16.97, "B2GP-PLYP-D3(BJ)": 17.04, "CCSD(T)": 17.14}, "agreement": "They agree on its sign, and span 0.20 eV (1% of ωB97M-V's).", "of_which_eV": {"zero-point": -0.26, "spin–orbit": 0.0}, "dissociation_energy_of_GeH3(vinyl)⁺_into_these_in_ωB97M-V_eV": 7.4}, {"dissociative attachment": "e⁻ + GeH3(vinyl) → GeH2(vinyl)⁻ + H", "eV": {"ωB97M-V": 1.91, "PBE0-D3(BJ)": 1.86, "r²SCAN-D4": 1.84, "B2GP-PLYP-D3(BJ)": 1.95, "CCSD(T)": 1.97}, "agreement": "They agree on its sign, and span 0.13 eV (7% of ωB97M-V's).", "of_which_eV": {"zero-point": -0.32, "spin–orbit": 0.0}}, {"dissociative attachment": "e⁻ + GeH3(vinyl) → GeH2(vinyl) + H⁻", "eV": {"ωB97M-V": 2.73, "PBE0-D3(BJ)": 2.78, "r²SCAN-D4": 2.68, "B2GP-PLYP-D3(BJ)": 2.95, "CCSD(T)": 2.82}, "agreement": "They agree on its sign, and span 0.27 eV (10% of ωB97M-V's).", "of_which_eV": {"zero-point": -0.26, "spin–orbit": 0.0}}, {"ion pair": "e⁻ + GeH3(vinyl) → GeH2(vinyl)⁺ + H⁻ + e⁻", "eV": {"ωB97M-V": 9.81, "PBE0-D3(BJ)": 9.94, "r²SCAN-D4": 9.95, "B2GP-PLYP-D3(BJ)": 10.0, "CCSD(T)": 9.99}, "agreement": "They agree on its sign, and span 0.19 eV (2% of ωB97M-V's).", "of_which_eV": {"zero-point": -0.22, "spin–orbit": 0.0}}]}, {"parts": [{"species": "GeH3", "name": "germyl radical", "spins": {"GeH3": "doublet", "GeH3⁺": "singlet", "GeH3⁻": "singlet"}, "in_ωB97M-V_eV": {"adiabatic ionisation energy": 7.9, "adiabatic electron affinity": 1.63}}, {"species": "C2H3", "name": "vinyl radical", "spins": {"C2H3": "doublet", "C2H3⁺": "singlet", "C2H3⁻": "singlet"}, "in_ωB97M-V_eV": {"adiabatic ionisation energy": 8.45, "adiabatic electron affinity": 0.7}}], "thresholds": [{"bond dissociation energy at 0 K": "GeH3(vinyl) → GeH3 + C2H3", "eV": {"ωB97M-V": 3.62, "PBE0-D3(BJ)": 3.54, "r²SCAN-D4": 3.37, "B2GP-PLYP-D3(BJ)": 3.67, "CCSD(T)": 3.66}, "agreement": "They agree on its sign, and span 0.30 eV (8% of ωB97M-V's).", "of_which_eV": {"zero-point": -0.24, "spin–orbit": 0.0}}, {"dissociative ionisation": "e⁻ + GeH3(vinyl) → GeH3⁺ + C2H3 + 2 e⁻", "eV": {"ωB97M-V": 11.52, "PBE0-D3(BJ)": 11.55, "r²SCAN-D4": 11.52, "B2GP-PLYP-D3(BJ)": 11.57, "CCSD(T)": 11.63}, "agreement": "They agree on its sign, and span 0.11 eV (1% of ωB97M-V's).", "of_which_eV": {"zero-point": -0.21, "spin–orbit": 0.0}, "dissociation_energy_of_GeH3(vinyl)⁺_into_these_in_ωB97M-V_eV": 1.97}, {"dissociative ionisation": "e⁻ + GeH3(vinyl) → GeH3 + C2H3⁺ + 2 e⁻", "eV": {"ωB97M-V": 12.08, "PBE0-D3(BJ)": 12.24, "r²SCAN-D4": 12.12, "B2GP-PLYP-D3(BJ)": 12.24, "CCSD(T)": 12.28}, "agreement": "They agree on its sign, and span 0.20 eV (2% of ωB97M-V's).", "of_which_eV": {"zero-point": -0.29, "spin–orbit": 0.0}, "dissociation_energy_of_GeH3(vinyl)⁺_into_these_in_ωB97M-V_eV": 2.53}, {"dissociative attachment": "e⁻ + GeH3(vinyl) → GeH3⁻ + C2H3", "eV": {"ωB97M-V": 1.99, "PBE0-D3(BJ)": 1.97, "r²SCAN-D4": 1.79, "B2GP-PLYP-D3(BJ)": 2.14, "CCSD(T)": 2.05}, "agreement": "They agree on its sign, and span 0.35 eV (18% of ωB97M-V's).", "of_which_eV": {"zero-point": -0.29, "spin–orbit": 0.0}}, {"dissociative attachment": "e⁻ + GeH3(vinyl) → GeH3 + C2H3⁻", "eV": {"ωB97M-V": 2.92, "PBE0-D3(BJ)": 3.02, "r²SCAN-D4": 2.91, "B2GP-PLYP-D3(BJ)": 3.07, "CCSD(T)": 2.99}, "agreement": "They agree on its sign, and span 0.16 eV (5% of ωB97M-V's).", "of_which_eV": {"zero-point": -0.26, "spin–orbit": 0.0}}, {"ion pair": "e⁻ + GeH3(vinyl) → GeH3⁻ + C2H3⁺ + e⁻", "eV": {"ωB97M-V": 10.45, "PBE0-D3(BJ)": 10.67, "r²SCAN-D4": 10.55, "B2GP-PLYP-D3(BJ)": 10.72, "CCSD(T)": 10.67}, "agreement": "They agree on its sign, and span 0.27 eV (3% of ωB97M-V's).", "of_which_eV": {"zero-point": -0.34, "spin–orbit": 0.0}}]}], "notes": ["In ωB97M-V the lowest dissociative ionisation here is e⁻ + GeH3(vinyl) → GeH2(vinyl)⁺ + H + 2 e⁻, at 10.57 eV. It's the lowest in the other methods too.", "In ωB97M-V the lowest dissociative attachment here is e⁻ + GeH3(vinyl) → GeH2(vinyl)⁻ + H, at 1.91 eV. Another is lower in r²SCAN-D4."]}, "structures": [{"species": "GeH3(vinyl)", "spin": "singlet", "in_ωB97X-D3(BJ)": {"parts": [{"part": "Ge", "count": 1, "Hirshfeld_charge_e": 0.29}, {"part": "H", "count": 3, "distances_Å": {"Ge–H": 1.535}, "Hirshfeld_charge_e": -0.06}, {"part": "vinyl", "count": 1, "distances_Å": {"Ge–C": 1.938}, "Hirshfeld_charge_e": -0.11}], "angles_degrees": {"C–Ge–H": [108, 111], "H–Ge–H": [108, 110]}, "zero_point_energy_eV": 1.796, "atoms_Å": "Ge 0.000 0.000 0.000; H 1.117 -0.598 0.866; H 0.348 1.453 -0.357; H -0.120 -0.798 -1.307; C -1.723 -0.593 2.227; C -1.655 -0.079 1.004; H -2.656 -0.635 2.783; H -0.847 -0.997 2.728; H -2.563 0.311 0.549"}}, {"species": "GeH3(vinyl)⁺", "spin": "doublet", "⟨S²⟩_in_ωB97M-V": 0.76, "starts_relaxed": {"by the learned potential": 24, "by DFT": 3}, "in_ωB97X-D3(BJ)": {"parts": [{"part": "Ge", "count": 1, "Hirshfeld_charge_e": 0.45, "Hirshfeld_spin": 0.07}, {"part": "H", "count": 2, "distances_Å": {"Ge–H": 1.519}, "Hirshfeld_charge_e": -0.01, "Hirshfeld_spin": 0.0}, {"part": "H", "count": 1, "distances_Å": {"Ge–H": 1.528}, "Hirshfeld_charge_e": 0.01, "Hirshfeld_spin": 0.05}, {"part": "vinyl", "count": 1, "distances_Å": {"Ge–C": 2.04}, "Hirshfeld_charge_e": 0.55, "Hirshfeld_spin": 0.88}], "angles_degrees": {"C–Ge–H": [98, 104, 105], "H–Ge–H": [115, 116]}, "zero_point_energy_eV": 1.72, "atoms_Å": "Ge 0.000 0.000 0.000; H 1.021 -0.486 1.014; H 0.063 1.475 -0.355; H -0.248 -0.940 -1.179; C -1.919 -0.691 2.172; C -1.810 -0.194 0.921; H -2.604 -0.236 2.894; H -1.299 -1.512 2.534; H -2.663 0.217 0.374"}}], "run_times": ["ωB97X-D3(BJ) relaxations of a neutral species, with its vibrations, and its single points in four functionals and with spin–orbit coupling, and its ions at that structure, its Hartree–Fock orbitals and its dipole in small fields, in PySCF, 5 runs (1 to 9 atoms): 6 to 477 s each on 4 vCPUs (AMD EPYC, Intel Xeon).", "CCSD(T) in a quadruple-zeta basis, in PySCF, 9 runs (8 to 9 atoms): 49 to 321 s each on 8 vCPUs (AMD EPYC).", "search over the ions' shapes, conformers and spins, with the learned potential OrbMol-v2, 4 runs (4 to 9 atoms): 16 to 47 s each on 4 vCPUs (AMD EPYC).", "ωB97X-D3(BJ) relaxations of a cation, with its vibrations, and its single points in four functionals and with spin–orbit coupling, in PySCF, 5 runs (1 to 9 atoms): 4 to 426 s each on 4 vCPUs (AMD EPYC).", "ωB97X-D3(BJ) relaxations of an anion, in PySCF (9 atoms): 133 s on 4 vCPUs (AMD EPYC).", "search over shapes, conformers and spins, with the learned potential OrbMol-v2 (8 atoms): 23 s on 4 vCPUs (AMD EPYC).", "ωB97X-D3(BJ) relaxations of an anion, with its vibrations, and its single points in four functionals and with spin–orbit coupling, in PySCF, 4 runs (1 to 8 atoms): 4 to 421 s each on 4 vCPUs (AMD EPYC, Intel Xeon).", "CCSD(T) in a quadruple-zeta basis, in PySCF, 9 runs (1 to 5 atoms): 4 to 35 s each on 4 vCPUs (AMD EPYC)."]}